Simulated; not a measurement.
{"formula": "V2GeC", "space_group": "P6_3/mmc", "property": "the optical frequencies, with the atoms that move in each", "method": {"name": "lattice dynamics at Γ, starting from the crystal as relaxed in r²SCAN-L", "program": "VASP 6.6.1", "run_in": "r²SCAN-L", "as_run": ["VASP calculated the vibrations at Γ from displacements in r²SCAN-L, for the relaxed crystal."], "in_general": "The harmonic frequencies at the zone centre of the primitive cell are calculated in the ground state's own method and magnetic order, for a metal or an insulator. They leave out the longitudinal shift, anharmonicity and the rest of the zone, so they can't show that a crystal is stable. Against 15 or more crystals' measurements, r²SCAN's and HSE06's highest frequency was typically 2 or 3% off, more if soft. Our DFT code gives the force constants, or VASP the forces on displaced atoms, from which our own scripts take them. The scripts impose the crystal's symmetry and the acoustic sum rule, and find the modes."}, "notes": ["VASP calculated the vibrations at Γ from displacements in r²SCAN-L, for the relaxed crystal."], "values": {"lowest_optical_vibration_at_Γ_in_cm⁻¹": 117, "highest_vibration_at_Γ_without_the_longitudinal_shift_in_cm⁻¹": 655}, "structure": {"cell": {"a": 3.015, "c": 12.044}, "sites": [["V", "4f", "1/3", "2/3", 0.5888], ["Ge", "2c", "1/3", "2/3", 0.25], ["C", "2a", 0, 0, 0]], "relaxed_in": "r²SCAN-L", "starting_structure": "a calculated one from the Materials Project"}, "notes_on_the_results": {"notes": ["Optical vibrations at Γ in cm⁻¹, each with the element that has the largest share of its kinetic energy: 117 (×2, 96% Ge), 120 (×2, 90% V), 160 (×2, 61% Ge), 160 (92% V), 195 (88% Ge), 251 (×2, 100% V), 253 (×2, 96% V), 283 (61% Ge), 303 (100% V), 338 (88% V), 617 (92% C), 618 (90% C), 652 (×2, 90% C), 655 (×2, 90% C).", "Each element's frequency in cm⁻¹, if one of its atoms moved in every primitive cell, all in step, with the other atoms held, as a root mean square over sites and directions: V 255, Ge 163 and C 612. That leaves out the forces between an atom and its own copies, the nearest 3.0 Å away, so an atom that moved alone could be far faster. The root mean square of all the frequencies at Γ, with the three acoustic ones as zero, is 364 cm⁻¹."]}, "run_times": {"this_calculation": ["VASP, r²SCAN-L forces in one displaced cell for Γ phonons, 8 runs (8 atoms, 1,024 k-points): 5.1 to 14 min each on 16 vCPUs, summing to 73 min."]}}